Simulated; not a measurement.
{"material": "amorphous Sb₂₉Te₆₃Se₈", "family": "selector and phase-change alloys", "design": {"base": "Te", "second": "Se", "second_percent": 8, "third": "Sb", "third_percent": 29, "fourth": null, "fourth_percent": 0}, "nominal_atomic_percent": {"Sb": 29.0, "Se": 8.0, "Te": 63.0}, "method": "A learned potential (a NEP) cooled 6 melts of about 99 atoms (starting temperature 1200 K) at 0.7 to 2.1 K/ps, under 0.3 GPa, and another, PET-MAD, annealed them. r²SCAN+rVV10 then relaxed each glass's atoms and volume at 0 K. The melts were cooled under a load, which was chosen to bring six trial glasses near their measured densities. So fast a quench leaves more disorder than a real glass has, and the composition may really crystallise or unmix. The cells were relaxed in r²SCAN+rVV10 at one k-point, without spin, first by VASP and then more tightly by our DFT code, which moved a cell's atoms by up to 1.28 Å. The density, the neighbours, the spectrum and HSE06's levels are our DFT code's, of the cells as it left them. The moduli, the formation energy and any dielectric constant are VASP's, of the cells as VASP had left them. A cell counts as relaxed if no force is over 0.15 eV/Å. A learned potential proposes how the ions follow a strain or a field, and directions in which it slides are pinned. That can leave one cell's modulus a fifth too high. The moduli are Voigt's averages, an upper bound. Neighbours are counted within 0.4 Å of the sum of their covalent radii but not across four-membered rings, and their means are over the atoms. The mean bond length averages each kind of bond's median. The formation energy is from the elements' crystals and molecules, whose runs had their own cutoff and k-meshes, with no correction. The electrons' responses are plain r²SCAN's. The spectrum is our DFT code's, of independent electrons on a 2×2×2 mesh, with the empty bands raised by HSE06's shift. Tauc's line is fitted where α is 100,000 to 400,000 per cm. The index is at 1550 nm, from that spectrum alone. The index leaves out the defects' absorption, below the Tauc gap or under 0.25 eV in r²SCAN. From that cut up to the foot of the range of Tauc's fit, or to 0.2 eV above the cut if that is higher, ε₂ is capped by a curve of Tauc's form, (1 − cut/E)², which is scaled to meet the spectrum there, so that ε₂ falls to zero with no step. That shape is a choice. The index's standard error holds the cut and the cap still. A nearly gapless cell's index can be a fifth from the others'. The gap between a cell's HSE06 levels is left out where its gap at Γ in r²SCAN+rVV10 is under 0.25 eV, as such a cell may have a lower state with spin.", "check_against_measurements": {"summary": "Against measurements on chalcogenide films and glasses, this method's mean error, and its root-mean-square error in a change, were: density 3% low and 4% (32 cases, and 1 with no value); Young's modulus 14% low and 20% (32 cases); index 7% high and 11% (18 cases); dielectric constant κ 4% high and 24% (8 cases, and 2 with no value); Tauc gap 22% low and 29% (27 cases). Over amorphous materials of all sorts, they were 1% high and 2% for 50 bond lengths, and 1% high and 13% for 53 coordination numbers. Between like materials the Tauc gap did no better than predicting no change. There were too few cases to judge dielectric constant κ. No formation energy or thermal conductivity was compared. The check didn't have the cap on the spectrum, or our DFT code's relaxation, spectra and levels, so the errors with those are untested.", "properties": {"density": {"bar": "met", "least_change_taken_as_resolved": "10%"}, "Young's modulus": {"bar": "missed, with an error in a change of 20%, against a bar of 13% and 44% for predicting no change", "least_change_taken_as_resolved": "22%"}, "refractive index": {"bar": "missed, with an error in a change of 11%, against a bar of 3.5% and 22% for predicting no change", "least_change_taken_as_resolved": "13%"}, "mean bond length": {"bar": "missed, with an error in a change of 2.7% among films, against a bar of 2% and 22% for predicting no change", "least_change_taken_as_resolved": "4%"}, "mean coordination number": {"bar": "missed, with an error in a change of 13% (15% among films), against a bar of 10% and 69% for predicting no change", "least_change_taken_as_resolved": "17%"}}, "failed": {"Tauc gap, between like materials": "an error in a change of 29%, against a bar of 9% and 24% for predicting no change"}}, "caution": "Some of these results are doubtful; see the notes after them.", "density_g_per_cm3": {"mean": 5.759, "standard_error": 0.037, "cells": 5}, "youngs_modulus_gpa": null, "refractive_index": {"mean": 4.808, "standard_error": 0.076, "cells": 5}, "tauc_gap_ev": {"mean": 0.655, "standard_error": 0.039, "cells": 5}, "mean_coordination": {"mean": 2.579, "standard_error": 0.05, "cells": 5}, "mean_bond_length_angstrom": {"mean": 2.849, "standard_error": 0.008, "cells": 5}, "formation_energy_ev_per_atom": {"mean": 0.008, "standard_error": 0.002, "cells": 5}, "reuss_lower_bound_on_youngs_modulus_gpa": null, "neighbours": {"Sb": {"Sb": {"number": 0.028, "median_distance_angstrom": 2.987}, "Se": {"number": 0.535, "median_distance_angstrom": 2.645}, "Te": {"number": 2.882, "median_distance_angstrom": 2.904}}, "Se": {"Sb": {"number": 1.925, "median_distance_angstrom": 2.645}, "Te": {"number": 0.225, "median_distance_angstrom": 2.576}}, "Te": {"Sb": {"number": 1.326, "median_distance_angstrom": 2.904}, "Se": {"number": 0.029, "median_distance_angstrom": 2.576}, "Te": {"number": 0.882, "median_distance_angstrom": 2.813}}}, "spectrum": {"note": "Near and below the gap it includes the defect states that so fast a quench leaves. There one cell's transition can dominate, and so coarse a mesh can exaggerate it.", "photon_energy_ev": [0.2, 0.7, 1.2, 1.7, 2.2, 2.7, 3.2, 3.7], "epsilon_2": [0.0, 6.897, 9.619, 17.267, 21.407, 21.704, 17.899, 13.765]}, "each_cells_hse06_gap_between_levels_at_gamma_ev": [null, null, null, null, null], "hse06_shift_of_the_spectrum_ev": 0.24, "each_cells_refractive_index": [4.832, 4.658, 4.993, 4.606, 4.941], "notes_on_the_results": {"why_null": "Values of youngs_modulus_gpa and reuss_lower_bound_on_youngs_modulus_gpa that aren't known to be sound are left out.", "remarks": ["3 of the 6 melts showed Bragg peaks at first, and ended amorphous only when cooled again, faster.", "1 of the 6 melts ended with crystallites or stacked layers, and is left out.", "Cell 1 gave no response to a field. As VASP had left it, its gap in r²SCAN is under 0.25 eV, which is too narrow for a finite field.", "Cell 2 gave no response to a field. As VASP had left it, its gap in r²SCAN is under 0.25 eV, which is too narrow for a finite field.", "Cell 3 gave no response to a field. As VASP had left it, its gap in r²SCAN is under 0.25 eV, which is too narrow for a finite field.", "HSE06's highest filled and lowest empty levels at Γ may be a defect's.", "HSE06's shift is how much further apart it puts the six levels on each side of the gap, on average, than r²SCAN does.", "Tauc's line is fitted to the cells' mean r²SCAN spectrum of independent electrons, raised by HSE06's shift, where α is 100,000 to 400,000 cm⁻¹.", "The cells that have a spectrum have a mean density of 5.759 g/cm³.", "These cells' mean spectrum absorbs at the index's wavelength (α is about 50,000 cm⁻¹, before any cap), so that figure is the real part.", "The index depends on the place and the shape of its cut. With a linear ramp from 0.2 eV below the cut to 0.2 eV above it, in place of the cap, it would be 4.793."]}, "run_times": ["melt and quench on a learned NEP in LAMMPS, and an anneal on PET-MAD-S 1.6, 6 runs (97 to 103 atoms): 1,149 to 1,503 s each on 4 vCPUs (AMD EPYC).", "r²SCAN+rVV10 relaxation in our DFT code, 5 runs (97 to 103 atoms): 137 to 609 s each on 8 vCPUs (Intel Xeon).", "r²SCAN optical spectrum and HSE06 levels in our DFT code, 5 runs (97 to 103 atoms): 130 to 294 s each on 16 vCPUs (AMD EPYC, Intel Xeon)."]}